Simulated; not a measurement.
{"formula": "Y2Ir2Ag", "space_group": "Immm", "property": "relaxed structure and formation energy", "method": {"name": "r²SCAN", "program": "our DFT code", "known_error": "On alloys and other crystals with few anions or none in our tests, it missed measured formation enthalpies by 0.05 eV per atom and volumes by 1.5% on average. Its competing phases and elements may have used any of our builds. Put on one zero, their energies agreed within 0.13 meV per atom in nine of ten, but about one magnetic run in fifty ended in another state."}, "notes": ["A learned potential took the relaxation's first steps, and DFT finished it. No distortion of lower symmetry was looked for, except any that an order of spins or orbitals brings, so the crystal may be unstable against one.", "The values with spin–orbit coupling rest on a further run, with no atom moved. All the others leave it out. In our tests on six compounds, our DFT code and VASP differed by 0.01 eV per atom on average in the coupling's effect on the formation energy.", "The hull is built from a list of measured and predicted phases of these elements, in the same method. Most of those were relaxed by a learned potential and then loosely by DFT, which in a few left the potential's cell as it was.", "In our tests the cohesive energies of 22 transition metals missed by 0.4 eV per atom on average, and a compound carries its elements' errors in proportion.", "The states at the Fermi level are averaged over about 0.1 eV.", "The formation energy is relative to hcp Y (ferromagnetic in r²SCAN, unlike the real metal; the moments lower that metal by about 40 meV per Y atom), fcc Ir and fcc Ag.", "Our list of phases has no other structure of this formula, so none was compared."], "values": {"formation_energy_eV_per_atom": -0.683, "energy_above_hull_meV_per_atom": 26, "cohesive_energy_eV_per_atom": 5.75, "band_gap_eV": 0.0, "states_at_fermi_level_per_eV_per_atom": 0.49, "unenhanced_sommerfeld_coefficient_mJ_per_K2_per_mol_of_atoms": 1.15, "density_g_per_cm3": 10.73, "volume_Å3_per_atom": 20.74, "magnetic_order": "none", "formation_energy_with_spin_orbit_eV_per_atom": -0.672, "band_gap_with_spin_orbit_eV": 0.0, "states_at_fermi_level_with_spin_orbit_per_eV_per_atom": 0.5, "dimensions_of_bonding": 3, "is_polar": false, "nearest_neighbours_Å": {"Ir–Ir": 2.49, "Ir–Ag": 2.77, "Y–Ir": 2.87}, "neighbours": {"Y": "6 Ir (2 at 2.87 and 4 at 3.05 Å), 4 Ag (2 at 3.22 and 2 at 3.37 Å) and 1 Y at 3.38 Å", "Ir": "1 Ir at 2.49 Å, 2 Ag at 2.77 Å and 6 Y (2 at 2.87 and 4 at 3.05 Å)", "Ag": "4 Ir at 2.77 Å and 8 Y (4 at 3.22 and 4 at 3.37 Å)"}, "lowest_mixture_of_other_formulas": [{"formula": "Y4Ir3Ag", "space_group": "R-3m", "share_of_atoms": 0.522, "formation_energy_eV_per_atom": -0.769, "structure_is_by_analogy": true}, {"formula": "YIr2", "space_group": "Fd-3m", "share_of_atoms": 0.307, "formation_energy_eV_per_atom": -0.872, "structure_is_from": "the Materials Project"}, {"formula": "Y14Ag51", "space_group": "P-6", "share_of_atoms": 0.172, "formation_energy_eV_per_atom": -0.239, "structure_is_from": "the Materials Project"}], "energy_above_that_mixture_meV_per_atom": 26}, "structure": {"cell": {"a": 4.428, "b": 5.823, "c": 8.043}, "sites": [["Y", "4i", 0, 0, 0.2902], ["Ir", "4g", 0, 0.286, 0], ["Ag", "2b", 0, 0.5, 0.5]], "relaxed_in": "r²SCAN", "before_relaxation": {"source": "a calculated one from the Alexandria database", "space_group": "Immm", "cell": {"a": 4.453, "b": 5.862, "c": 8.097}, "sites": [["Y", "4i", 0, 0, 0.2909], ["Ir", "4g", 0, 0.2856, 0], ["Ag", "2b", 0, 0.5, 0.5]]}}, "notes_on_the_results": {"notes": ["No lower state came from starting with parallel or opposed spins."]}, "run_times": {"relaxation_and_ground_state": ["The learned potential PET-MAD, first guess at the structure, which DFT may not use (5 atoms): 13 s on 4 vCPUs (AMD EPYC).", "Our DFT code, r²SCAN single point, 9 runs: from 6 s (5 atoms, 360 k-points, light settings) to 27 s (10 atoms, 180 k-points, spin-polarised, light settings) on 4 vCPUs (AMD EPYC), summing to 2.1 min.", "Our DFT code, r²SCAN single point, 2 runs (10 atoms, 180 k-points, spin-polarised, light settings): 10 s each on 16 vCPUs (AMD EPYC).", "Our DFT code, r²SCAN relaxation (5 atoms, 500 k-points, 6 steps): 21 s on 4 vCPUs (AMD EPYC).", "Our DFT code, r²SCAN single point with band energies (5 atoms, 576 k-points, bands at 348 k-points): 17 s on 4 vCPUs (AMD EPYC).", "Our DFT code, r²SCAN single point with density of states (5 atoms, 256 k-points, 2,048-point k-mesh for the density of states): 14 s on 4 vCPUs (AMD EPYC).", "Our DFT code, r²SCAN+SOC single point with density of states (5 atoms, 256 k-points, 2,048-point k-mesh for the density of states): 20 s on 16 vCPUs (AMD EPYC).", "Together these used 24 vCPU-minutes."]}}